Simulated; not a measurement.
{"formula": "Ba2Zn4InSn3", "space_group": "P-4m2", "property": "Mössbauer parameters", "of": {"nucleus": "119Sn"}, "method": {"name": "r²SCAN", "program": "dft", "known_error": "In our tests its isomer shifts missed 27 measured ones by 0.12 mm/s on average, and its splittings were typically a quarter off, and too large for tin(II)."}, "notes": ["The parameters are for atoms at rest. Velocities are for the γ ray of 23.87 keV. The splitting has the sign of eQVzz, for the excited level's tabulated quadrupole moment Q of −132 mb (Stone, IAEA, INDC(NDS)-0833, 2021). A site's number counts its element's sites in the structure's order.", "The isomer shift is against CaSnO₃ or SnO₂, from the density at the nucleus by a straight line that is fitted to the measured shifts of 27 sites. How well it ranks similar crystals hasn't been tested.", "Spin–orbit coupling is left out, which can move the gradients at and beside In and Sn. In our tests it moved some heavy elements' by next to nothing, and Bi's in Bi₂Se₃ by over half."], "values": {"sites": {"Sn1": {"isomer_shift_mm_per_s": 2.15, "quadrupole_splitting_mm_per_s": 1.34, "Vzz_1e21_V_per_m2": -16.2, "asymmetry": 0, "Vzz_axis": "along c"}, "Sn2": {"isomer_shift_mm_per_s": 1.85, "quadrupole_splitting_mm_per_s": -0.1, "Vzz_1e21_V_per_m2": 1.19, "asymmetry": 0.2, "Vzz_axis": "along c (towards a neighbouring Zn)"}}, "mean_isomer_shift_mm_per_s": 1.95}, "structure": {"cell": {"a": 4.711, "c": 11.45}, "sites": [["Ba", "2g", 0, 0.5, 0.2412], ["Zn", "1a", 0, 0, 0], ["Zn", "1b", 0.5, 0.5, 0], ["Zn", "2g", 0, 0.5, 0.6366], ["In", "1c", 0.5, 0.5, 0.5], ["Sn", "1d", 0, 0, 0.5], ["Sn", "2g", 0, 0.5, 0.872]], "relaxed_in": "r²SCAN", "starting_structure": "a calculated one from the Alexandria database"}, "ground_state": {"method": "r²SCAN", "program": "dft", "energy_above_hull_meV_per_atom": 0, "magnetic_order": "none"}, "notes_on_the_results": {"notes": ["At Sn2, a coarser mesh of k-points changes the quadrupole splitting by 0.01 mm/s.", "By Löwdin's projections, Sn1's valence shell holds 1.52 s and 3.09 p electrons, of which the p orbital along the axis of Vzz holds 1.21 electrons, and the two across it 0.94 each on average; Sn2's valence shell holds 1.53 s and 3.61 p electrons, of which the p orbital along the axis of Vzz holds 1.23 electrons, and the two across it 1.19 each on average. These counts move charge from anions to cations, so they compare only between sites with like neighbours, and to about 0.03 electron. In our tests such counts followed large changes of a gradient, but not always those of about 10%. In a few test crystals an s electron was worth about +3.6 mm/s of shift, and a p electron −0.4."]}, "run_times": {"this_property": ["r²SCAN single point with electric field gradients, 2 runs (10 atoms): 18 s (726 k-points) and 22 s (1,568 k-points) on 16 vCPUs (AMD EPYC).", "r²SCAN single point (10 atoms, 384 k-points): 51 s on 4 vCPUs (Intel Xeon).", "Together these used 14 vCPU-minutes."]}}